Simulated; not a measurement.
{"formula": "KCu3F9", "space_group": "Amm2", "property": "electric field gradients and quadrupole couplings", "method": {"name": "r²SCAN", "program": "dft", "known_error": "In our tests on 74 crystals, none a known magnet or with a U, 83 quadrupole couplings lay typically 10% from the measured ones, but small ones can be far off, and in four salts with nearly degenerate d orbitals Fe's Mössbauer splittings were mostly 1.6 to 3 times too large."}, "notes": ["The gradients are for atoms at rest. Vzz is the tensor's principal value of largest size. A coupling is the size of eQVzz/h, for the isotope's tabulated quadrupole moment Q (Stone, IAEA, INDC(NDS)-0833, 2021). A site's number counts its element's sites in the structure's order.", "The gradients are those of the magnetic state, whose order, uneven filling of the orbitals or slight distortion can give a site a gradient or an asymmetry that the structure's symmetry forbids. Where it makes a site's atoms differ, the largest is given. An NQR line leaves out the hyperfine field of that order, which would split it.", "The remaining notes are on the crystal's structure and ground state.", "A non-collinear magnetic order, of which none was calculated, may be lower.", "Without a U, r²SCAN can turn an insulating oxide or halide with moments into a metal.", "r²SCAN can give a metal moments that are too large, or that the real one lacks, and can choose the wrong order."], "structure": {"cell": {"a": 3.851, "b": 12.457, "c": 7.205}, "sites": [["K", "2a", 0, 0, 0], ["Cu", "2b", 0.5, 0, 0.44], ["Cu", "4e", 0.5, 0.2497, 0.6892], ["F", "2a", 0, 0, 0.4302], ["F", "4d", 0, 0.2472, 0.1886], ["F", "4e", 0.5, 0.0993, 0.2365], ["F", "4e", 0.5, 0.1023, 0.6312], ["F", "4e", 0.5, 0.2032, 0.9384]], "relaxed_in": "r²SCAN", "starting_structure": "a calculated one from the Alexandria database"}, "values": {"sites": {"K": {"Vzz_1e21_V_per_m2": 0.73, "asymmetry": 0.12, "isotope": "39K", "quadrupole_coupling_size_MHz": 1.06, "highest_NQR_line_MHz": 0.53}, "Cu1": {"Vzz_1e21_V_per_m2": -10.1, "asymmetry": 0.0, "Vzz_axis": "along a (towards a neighbouring F)", "isotope": "63Cu", "quadrupole_coupling_size_MHz": 53.8, "highest_NQR_line_MHz": 26.9}, "Cu2": {"Vzz_1e21_V_per_m2": -10.1, "asymmetry": 0.06, "Vzz_axis": "along a (towards a neighbouring F)", "isotope": "63Cu", "quadrupole_coupling_size_MHz": 53.9, "highest_NQR_line_MHz": 27.0}, "F1": {"Vzz_1e21_V_per_m2": 19.4, "asymmetry": 0.07}, "F2": {"Vzz_1e21_V_per_m2": 19.8, "asymmetry": 0.05}, "F3": {"Vzz_1e21_V_per_m2": 13.1, "asymmetry": 0.57}, "F4": {"Vzz_1e21_V_per_m2": 18.3, "asymmetry": 0.29}, "F5": {"Vzz_1e21_V_per_m2": 16.9, "asymmetry": 0.34}}}, "ground_state": {"method": "r²SCAN", "program": "dft", "energy_above_hull_meV_per_atom": 1, "magnetic_order": "antiferromagnetic"}, "notes_on_the_results": {"notes": ["By Löwdin's projections, Cu1's d orbitals hold 8.87 electrons, and dxy + dx²−y² − (dxz + dyz)/2 − dz² is −0.23, with z along the axis of Vzz; Cu2's d orbitals hold 8.86 electrons, and dxy + dx²−y² − (dxz + dyz)/2 − dz² is −0.24, with z along the axis of Vzz. These counts move charge from anions to cations, so they compare only between sites with like neighbours, and to about 0.03 electron. A positive imbalance makes Vzz more positive, but uneven p orbitals, which aren't counted, often outweigh it.", "At K, F1, F2, F3, F4 and F5, a coarser mesh of k-points may change the gradient by up to a quarter, or by 0.04 × 10²¹ V/m² where it is small.", "The remaining notes are on the crystal's structure and ground state.", "The crystal's relaxation began in space group P6/mmm with 13 atoms in the primitive cell, and didn't keep that symmetry."]}, "run_times": {"this_property": ["r²SCAN single point with electric field gradients, 2 runs (26 atoms, spin-polarised): 2.9 min (162 k-points) and 3.1 min (300 k-points) on 16 vCPUs (Intel Xeon).", "r²SCAN single point (26 atoms, 336 k-points, spin-polarised): 5.1 min on 16 vCPUs (Intel Xeon).", "Together these used 3.0 vCPU-hours."]}}